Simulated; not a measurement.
{"formula": "VIr", "space_group": "P4/mmm", "property": "electric field gradients and quadrupole couplings", "method": {"name": "r²SCAN", "program": "dft", "known_error": "These runs use the DFT code's usual PAW data, as the ground state did."}, "notes": ["The gradients are for atoms at rest. Vzz is the tensor's principal value of largest size. A coupling is the size of eQVzz/h, for the isotope's tabulated quadrupole moment Q (Stone, IAEA, INDC(NDS)-0833, 2021).", "Spin–orbit coupling is left out, which can move the gradients at and beside Ir. In our tests it moved some heavy elements' by next to nothing, and Bi's in Bi₂Se₃ by over half.", "The gradients are those of the magnetic state, whose order, uneven filling of the orbitals or slight distortion can give a site a gradient or an asymmetry that the structure's symmetry forbids. Where it makes a site's atoms differ, the largest is given. An NQR line leaves out the hyperfine field of that order, which would split it.", "The remaining notes are on the crystal's structure and ground state.", "A real form can lie above another if it is made at high pressure or temperature. DFT can also misrank two forms, as r²SCAN puts rutile above anatase, and hcp Co above bcc.", "r²SCAN can give a metal moments that are too large, or that the real one lacks, and can choose the wrong order."], "caution": "Some of these results are doubtful; see the notes after them.", "values": {"sites": {"V": {"Vzz_1e21_V_per_m2": 0.79, "asymmetry": 0.3, "isotope": "51V", "quadrupole_coupling_size_MHz": 0.999, "highest_NQR_line_MHz": 0.212}, "Ir": {"Vzz_1e21_V_per_m2": 10.4, "asymmetry": 0.04, "Vzz_axis": "along c", "isotope": "191Ir", "quadrupole_coupling_size_MHz": 205, "highest_NQR_line_MHz": 102}}}, "structure": {"cell": {"a": 2.751, "c": 3.629}, "sites": [["V", "1a", 0, 0, 0], ["Ir", "1d", 0.5, 0.5, 0.5]], "relaxed_in": "r²SCAN", "starting_structure": "a calculated one from the Materials Project"}, "ground_state": {"method": "r²SCAN", "program": "dft", "energy_above_hull_meV_per_atom": 42, "magnetic_order": "antiferromagnetic"}, "notes_on_the_results": {"notes": ["By Löwdin's projections in the DFT code, Ir's d orbitals hold 7.95 electrons, and dxy + dx²−y² − (dxz + dyz)/2 − dz² is −0.04, with z along the axis of Vzz. These counts move charge from anions to cations, so they compare only between sites with like neighbours, and to about 0.03 electron. A positive imbalance makes Vzz more positive, but uneven p orbitals, which aren't counted, often outweigh it.", "The gradient at Ir is less sure than the known error says.", "At V, a coarser mesh of k-points may change the gradient by up to a quarter, or by 0.04 × 10²¹ V/m² where it is small.", "The remaining notes are on the crystal's structure and ground state.", "The crystal lies 42 meV per atom above another structure of this formula, a measured one (COD 2310206) in space group Cmmm.", "In its magnetic order, a distortion shifts atoms by up to 0.02 Å, which is averaged out in the structure that is given."]}, "run_times": {"this_property": ["r²SCAN single point with electric field gradients (8 atoms, 3,584 k-points, spin-polarised): 64 s on 16 vCPUs (Intel Xeon).", "r²SCAN single point with electric field gradients on a coarser k-mesh as a check (8 atoms, 1,680 k-points, spin-polarised): 63 s on 16 vCPUs (Intel Xeon).", "r²SCAN single point (8 atoms, 1,872 k-points, spin-polarised): 24 s on 16 vCPUs (AMD EPYC).", "Together these used 40 vCPU-minutes."]}}